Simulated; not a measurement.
{"formula": "BaTiO3", "space_group": "P4mm", "property": "a dopant's or impurity's charge states, levels and formation energy", "of": {"defect": "B on Ti's site"}, "series": ["Guests on Ti's site in BaTiO3 (P4mm)", "B on Ti's site in different crystals"], "results": {"r²SCAN": {"method": {"name": "r²SCAN supercell at one k-point, searched from several starting structures in PBEsol, corrected for its size, and set against HSE06's band edges, with the energies of the states that are stable or nearly so from a larger supercell of 130 atoms", "program": "VASP 6.6.1 for the supercells and the alignment of the band edges, and our DFT code for the host's permittivities, gap in HSE06 and competing phases, with our own scripts for the search, the relaxations and the size correction", "known_error": "As it's run here, 23 levels of single acceptors were 0.20 eV from measured ones on average, or 48% of their mean depth, and mostly too deep. It gave no value for 1 more, which may be the harder ones. The tests of the method as it's run here weren't blind: the calculation, and our rules for which values count, were refined after results on those cases had been seen, though nothing was fitted to them. With earlier builds and no larger supercell, a blind test missed our pass mark on 15 acceptors, whose depths were 0.20 eV from measured ones on average (75% of the mean depth), and mostly too large. Formation energies were checked only for 8 interstitial 3d metals in Si, and were 0.43 eV (16%) from measured ones on average, and mostly too low.", "formation_energies": "They are VASP's, all lowered by 0.03 eV, which is our DFT code's difference from it on single points at a charge of −1, each with its own elements. That is because VASP's PAW files here are lighter."}, "values": {"host_band_gap_in_HSE06_eV": 3.31, "stable_charges": null, "transition_levels": [{"charges": "+3/+2", "above_valence_band_eV": 0.41, "below_conduction_band_eV": 2.9}, {"charges": "+2/+1", "above_valence_band_eV": null, "below_conduction_band_eV": null}, {"charges": "+1/-1", "above_valence_band_eV": null, "below_conduction_band_eV": null}], "formation_energy_with_fermi_level_at_valence_band_top_eV": {"+3": 0.48, "+2": 0.89, "+1": null, "-1": 3.21}, "formation_energy_with_fermi_level_in_mid_gap_eV": 1.56, "growth_for_these_energies": {"favours_the_defect": "most", "chemical_potentials_from_elements_at_0_K_eV": {"B": -5.17, "Ti": -8.24}, "in_equilibrium_with": ["O₂ gas at 1000 K and 1 bar", "solid Ba₇Ti(BO₃)₆ (structure by analogy)"]}, "unpaired_electrons": {"+3": 0, "+2": 1, "+1": 0, "-1": 0}}, "bader_charges": {"method": "Bader's partition of r²SCAN's density in our DFT code, on VASP's structures and spins, in units of e. They are usually much smaller than formal charges.", "by_the_cell's_charge": {"+3": {"guest": 2.41, "atom_that_it_replaces": 2.3, "nearest_neighbours": [{"element": "O", "count": 4, "mean_charge": -1.2, "in_the_perfect_crystal": -1.29}]}, "+2": {"guest": 2.41, "atom_that_it_replaces": 2.3, "nearest_neighbours": [{"element": "O", "count": 4, "mean_charge": -1.24, "in_the_perfect_crystal": -1.29}]}, "−1": {"guest": 2.39, "atom_that_it_replaces": 2.3, "nearest_neighbours": [{"element": "O", "count": 3, "mean_charge": -1.57, "in_the_perfect_crystal": -1.29}]}}}, "second_code": {"method": "Our DFT code repeated the stable states in r²SCAN as single points on VASP's structures and spins, with its own PAW files and its own energies of the elements. It then searched each for a lower electronic state, with the spin free and the atoms held. The structures, the band edges, any change in a larger supercell and any hydrogen-like estimate are taken from the first calculation, so those aren't checked.", "levels_above_valence_band": {"(+3/+2)": {"VASP_eV": 0.41, "dft_eV": 0.4, "difference_as_percent_of_the_gap": -0.2}}, "formation_energy_from_the_elements_in_mid_gap": {"VASP_eV": 4.66, "dft_eV": 4.63, "difference_as_percent": -0.6}, "search_by_charge": {"+3": "It found no state more than 0.05 eV lower.", "+2": "It found no state more than 0.05 eV lower.", "−1": "It found no state more than 0.05 eV lower."}}}, "HSE06": {"method": {"name": "HSE06 supercell at one k-point, with the atoms relaxed from where r²SCAN left them after a search in PBEsol, and corrected for its size, with r²SCAN's changes of energy in a larger supercell of 130 atoms", "program": "Our DFT code, after the semilocal runs in VASP 6.6.1, with our own scripts for the search, the relaxations and the size correction", "known_error": "As it's run here, 22 levels of single acceptors were 0.12 eV from measured ones on average, or 29% of their mean depth. It gave no value for 2 more, which may be the harder ones. The tests of the method as it's run here weren't blind: the calculation, and our rules for which values count, were refined after results on those cases had been seen, though nothing was fitted to them."}, "values": {"host_band_gap_eV": 3.35, "stable_charges": null, "transition_levels": [{"charges": "+2/+1", "above_valence_band_eV": null, "below_conduction_band_eV": null}, {"charges": "+1/-1", "above_valence_band_eV": null, "below_conduction_band_eV": null}]}}, "DD-RSH-CAM": {"method": {"name": "DD-RSH-CAM supercell at one k-point, with the atoms relaxed from where r²SCAN left them after a search in PBEsol, and corrected for its size, with r²SCAN's changes of energy in a larger supercell of 130 atoms", "program": "Our DFT code, after the semilocal runs in VASP 6.6.1, with our own scripts for the search, the relaxations and the size correction", "known_error": "As it's run here, 20 levels of single acceptors were 0.53 eV from measured ones on average, or 122% of their mean depth, and mostly too deep. We count that as a miss. It gave no value for 4 more, which may be the harder ones. The tests of the method as it's run here weren't blind: the calculation, and our rules for which values count, were refined after results on those cases had been seen, though nothing was fitted to them."}, "values": {"host_band_gap_eV": 4.31, "stable_charges": null, "transition_levels": [{"charges": "+2/+1", "above_valence_band_eV": null, "below_conduction_band_eV": null}, {"charges": "+1/-1", "above_valence_band_eV": null, "below_conduction_band_eV": null}]}}}, "agreement": "This defect has settled charges or levels only in r²SCAN, so no other functional confirms them.", "formation_energy_from_the_elements_in_mid_gap": {"about": "The guest comes from its element at 0 K, and any atom that it replaces returns to its own, so no compound limits their chemical potentials. The Fermi level is in the middle of HSE06's gap, and each method has its own lowest charge there. The elements have r²SCAN's structures and magnetic orders in each method, but for weak moments and moves worth under 0.05 eV, and any change that r²SCAN found in a larger supercell is added in each. Unless it's noted otherwise, the r²SCAN and rev-vdW-DF2 values are VASP's, shifted by our DFT code's difference from it on single points in r²SCAN. The HSE06 value comes from the same code and supercells as its levels, with no dispersion forces. The rev-vdW-DF2 value comes from single points in VASP on r²SCAN's structures and spins, at each charge within 0.5 eV of the lowest in r²SCAN. HSE06's and rev-vdW-DF2's formation energies haven't been checked against measurements. HSE06's value rests on elemental Ti, and a hybrid is poorly suited to a metal with partly filled d bands.", "r²SCAN": {"program": "VASP, shifted towards our DFT code", "charge": -1, "energy_eV": 4.63}, "HSE06": {"program": "our DFT code", "charge": -1, "energy_eV": 4.29, "by_charge_with_fermi_level_at_valence_band_top_eV": {"−1": 5.97}}, "rev-vdW-DF2": {"program": "VASP, shifted towards our DFT code", "charge": -1, "energy_eV": 4.41}, "agreement": {"on_the_sign": "they agree", "spread_eV": 0.34, "spread_as_percent_of_the_mean_size": 8}}, "explaining_quantities": {"about": "These are for the first supercell, and the charges that came out stable, except those whose energy is only an estimate. Each functional relaxes from the last one's structure, and stops once it's predicted to gain under 8 meV more (16 in r²SCAN, after its first step), so distances may be a few hundredths of an Å off its own minimum, or still the last one's. One k-point can split bonds that should be equal, by as much as 6% for a soft centre in a narrow gap, and so a splitting of that size doesn't show a real distortion. A guest's move off its site may be false too. Orbitals are Kohn–Sham ones at the supercell's one k-point, which misses the band edges, and count from that functional's own valence-band top with no correction for the cell's charge, so they aren't transition levels. The nearest atoms needn't all be bonded.", "host_band_edges_on_r²SCAN's_structure_with_the_mean_potentials_aligned": {"r²SCAN": {"valence_band_top_eV": 0.0, "conduction_band_bottom_eV": 2.18}, "HSE06": {"valence_band_top_eV": -0.72, "conduction_band_bottom_eV": 2.58}}, "r²SCAN": {"moments_and_shares": "within VASP's atomic spheres", "nearest_atoms_of_the_replaced_atom_Å": {"O": [1.85, 1.99, 1.99, 1.99, 2.0, 2.27]}, "by_charge": {"+3": {"is_settled": false, "nearest_atoms_Å": {"O": [1.43, 1.44, 1.49, 1.73, 2.54, 2.54]}, "guest_off_its_site_Å": 1.03, "largest_move_of_a_host_atom_Å": 1.72, "the_cell's_moment_μB": 0, "highest_filled_orbital": {"eV": -0.14, "percent_on_the_guest": 0}, "lowest_empty_orbital": {"eV": 2.56, "percent_on_the_guest": 0}}, "+2": {"is_settled": false, "nearest_atoms_Å": {"O": [1.44, 1.48, 1.48, 1.64, 2.47], "Ba": [2.77]}, "guest_off_its_site_Å": 0.81, "largest_move_of_a_host_atom_Å": 1.59, "the_cell's_moment_μB": 1, "moment_on_the_guest_μB": -0.01, "highest_filled_orbital": {"eV": -0.27, "percent_on_the_guest": 0}, "lowest_empty_orbital": {"eV": 0.69, "percent_on_the_guest": 0}}, "-1": {"is_settled": false, "nearest_atoms_Å": {"O": [1.4, 1.4, 1.41, 2.93, 2.94], "Ba": [2.69]}, "guest_off_its_site_Å": 0.96, "largest_move_of_a_host_atom_Å": 0.24, "the_cell's_moment_μB": 0, "highest_filled_orbital": {"eV": -0.18, "percent_on_the_guest": 0}, "lowest_empty_orbital": {"eV": 2.79, "percent_on_the_guest": 0}}}}, "HSE06": {"moments_and_shares": "Hirshfeld's and Voronoi's, in our DFT code", "nearest_atoms_of_the_replaced_atom_Å": {"O": [1.8, 1.98, 1.99, 2.0, 2.0]}, "by_charge": {"+3": {"is_settled": false, "nearest_atoms_Å": {"O": [1.42, 1.42, 1.5, 1.72, 2.52]}, "guest_off_its_site_Å": 1.07, "largest_move_of_a_host_atom_Å": 1.7, "the_cell's_moment_μB": 0, "highest_filled_orbital": {"eV": -0.17, "percent_on_the_guest": 0}, "lowest_empty_orbital": {"eV": 3.93, "percent_on_the_guest": 0}}, "+2": {"is_settled": false, "nearest_atoms_Å": {"O": [1.43, 1.45, 1.47, 1.69, 2.47]}, "guest_off_its_site_Å": 0.86, "largest_move_of_a_host_atom_Å": 1.6, "the_cell's_moment_μB": 1, "moment_on_the_guest_μB": 0.01, "highest_filled_orbital": {"eV": -0.31, "percent_on_the_guest": 0}, "lowest_empty_orbital": {"eV": 2.29, "percent_on_the_guest": 1}}, "+1": {"is_settled": false, "nearest_atoms_Å": {"O": [1.38, 1.39, 1.41, 3.0], "Ba": [2.7]}, "guest_off_its_site_Å": 0.96, "largest_move_of_a_host_atom_Å": 1.02, "the_cell's_moment_μB": 0, "highest_filled_orbital": {"eV": -0.33, "percent_on_the_guest": 0}, "lowest_empty_orbital": {"eV": 3.93, "percent_on_the_guest": 0}}, "-1": {"is_settled": false, "nearest_atoms_Å": {"O": [1.37, 1.4, 1.41, 2.99], "Ba": [2.68]}, "guest_off_its_site_Å": 0.96, "largest_move_of_a_host_atom_Å": 0.27, "the_cell's_moment_μB": 0, "highest_filled_orbital": {"eV": -0.22, "percent_on_the_guest": 0}, "lowest_empty_orbital": {"eV": 4.05, "percent_on_the_guest": 0}}}}, "DD-RSH-CAM": {"moments_and_shares": "Hirshfeld's and Voronoi's, in our DFT code", "nearest_atoms_of_the_replaced_atom_Å": {"O": [1.78, 1.98, 1.99, 2.0, 2.01]}, "by_charge": {"+3": {"is_settled": false, "nearest_atoms_Å": {"O": [1.41, 1.42, 1.5, 1.7, 2.51]}, "guest_off_its_site_Å": 1.09, "largest_move_of_a_host_atom_Å": 1.71, "the_cell's_moment_μB": 0, "highest_filled_orbital": {"eV": -0.18, "percent_on_the_guest": 0}, "lowest_empty_orbital": {"eV": 4.92, "percent_on_the_guest": 0}}, "+2": {"is_settled": false, "nearest_atoms_Å": {"O": [1.42, 1.45, 1.46, 1.71, 2.48]}, "guest_off_its_site_Å": 0.88, "largest_move_of_a_host_atom_Å": 1.62, "the_cell's_moment_μB": 1, "moment_on_the_guest_μB": 0.0, "highest_filled_orbital": {"eV": -0.3, "percent_on_the_guest": 0}, "lowest_empty_orbital": {"eV": 3.64, "percent_on_the_guest": 1}}, "+1": {"is_settled": false, "nearest_atoms_Å": {"O": [1.37, 1.38, 1.4, 3.05], "Ba": [2.69]}, "guest_off_its_site_Å": 0.98, "largest_move_of_a_host_atom_Å": 0.98, "the_cell's_moment_μB": 0, "highest_filled_orbital": {"eV": -0.34, "percent_on_the_guest": 0}, "lowest_empty_orbital": {"eV": 4.92, "percent_on_the_guest": 0}}, "-1": {"is_settled": false, "nearest_atoms_Å": {"O": [1.37, 1.39, 1.4, 3.04], "Ba": [2.67]}, "guest_off_its_site_Å": 0.99, "largest_move_of_a_host_atom_Å": 0.3, "the_cell's_moment_μB": 0, "highest_filled_orbital": {"eV": -0.23, "percent_on_the_guest": 0}, "lowest_empty_orbital": {"eV": 5.04, "percent_on_the_guest": 0}}}}}, "structure": {"host": {"relaxed_in": "r²SCAN", "relaxed_by": "our DFT code", "cell": {"a": 3.972, "c": 4.113}, "sites": [["Ba", "1a", 0, 0, 0], ["Ti", "1b", 0.5, 0.5, 0.4818], ["O", "1b", 0.5, 0.5, 0.0394], ["O", "2c", 0.5, 0, 0.5223]], "starting_structure": "a measured one from the Crystallography Open Database"}, "defect_in_r²SCAN": {"supercell_vectors_Å": [[-3.972, -7.944, -4.113], [3.972, -7.944, 4.113], [-7.944, 3.972, 4.113]], "the_16_nearest_atoms_from_the_guest_by_charge_Å": {"+3, not settled": [["O", 1.31, 0.41, -0.42], ["O", -0.43, -1.3, -0.45], ["O", -0.39, 0.37, 1.39], ["O", -0.99, 1.05, -0.95], ["O", -0.62, 2.41, -0.5], ["O", -2.36, 0.7, -0.62], ["Ba", 1.56, -1.57, 1.56], ["Ba", -2.53, -1.41, 1.4], ["Ba", 1.44, 2.5, 1.44], ["Ba", 1.41, -1.43, -2.63], ["Ti", -0.55, 0.43, 3.43], ["Ti", -0.56, -3.44, -0.69], ["Ti", 3.46, 0.49, -0.66], ["O", 1.47, -3.43, -0.54], ["O", 3.44, -1.46, -0.52], ["O", -0.57, -3.43, 1.61]], "+2, not settled": [["O", 1.28, -0.47, 0.45], ["O", -0.36, 1.37, 0.41], ["O", -0.33, -0.34, -1.4], ["O", -1.12, -1.02, 0.61], ["O", -2.35, -0.44, 0.6], ["Ba", 1.61, 1.57, -1.63], ["O", -0.45, -0.48, 2.91], ["Ba", -2.45, 1.48, -1.52], ["Ba", 1.51, -2.44, -1.52], ["Ba", 1.47, 1.43, 2.53], ["Ti", -0.5, 3.45, 0.38], ["Ti", 3.57, -0.5, 0.41], ["Ti", -0.51, -0.51, -3.63], ["Ba", 1.46, -2.41, 2.55], ["Ba", -2.4, 1.48, 2.58], ["Ba", -2.47, -2.48, -1.54]], "-1, not settled": [["O", 0.48, 0.48, -1.22], ["O", -1.21, 0.49, 0.5], ["O", 0.49, -1.23, 0.49], ["Ba", -1.51, -1.49, -1.64], ["O", 0.59, 2.81, 0.6], ["O", 2.81, 0.61, 0.6], ["O", 0.58, 0.59, 2.92], ["Ba", -1.37, -1.36, 2.6], ["Ba", 2.56, -1.36, -1.48], ["Ba", -1.38, 2.56, -1.49], ["Ti", 0.54, -3.44, 0.44], ["Ti", -3.44, 0.58, 0.46], ["O", -3.34, -1.37, 0.62], ["O", -1.36, -3.36, 0.6], ["O", -3.37, 0.6, -1.39], ["O", 0.57, -3.38, -1.41]]}}}, "notes": {"on all the methods": ["By its imaginary polar vibration the perfect crystal would distort at 0 K, and these numbers are for the undistorted form.", "Charges from +3 to −1 were calculated, in a supercell of 60 atoms whose images lie 9.8 Å apart. There, at one mean-value k-point, away from Γ, VASP relaxed 94 defect structures with PBEsol, and then, with r²SCAN, the best at each charge that the defect held. A relaxation stops, often at its first step in the second functional, once it is predicted to gain under 4 meV more in the first or 8 meV in the second (16 after its first step), and that gain is counted. One that runs out of steps may have up to 50 meV left. The size correction (after Kumagai and Oba) uses a static permittivity taken as 21 to over 200 by axis. In our DFT code's perturbation theory with r²SCAN a polar vibration is imaginary, at 130i cm⁻¹, so the crystal has no static permittivity of its own, and that vibration is taken as real and very soft. Of the structures in PBEsol, 48 began from random distortions, at charges of +3, +2, +1 and −1, and 27 of these came to no usable end. Where PBEsol left other forms near the best there, the lowest few were relaxed in r²SCAN too. Next, six in PBEsol began from the best structure of a nearby charge. Last, at +1, 16 in PBEsol began with two of the host's O atoms joined, which led to a lower state at a charge of +1. That stage, with its finds carried to nearby charges, lowered the first supercell's own state by 0.10 eV at +1.", "Only the nearest neighbours are listed, so longer bonds may be left out.", "Every value leaves out spin–orbit coupling, which in r²SCAN hardly changes the host's gap.", "The host was relaxed with its symmetry kept. On a coarser k-mesh that both codes took, VASP's gap with the supercell's PAW files differs from our DFT code's in HSE06 by −0.095 eV (−2.9%), and in DD-RSH-CAM by −0.104 eV (−2.4%). The conduction-band bottom is set by our DFT code's gap, so depths below it from VASP's cells would change by as much against VASP's own.", "DD-RSH-CAM's share of exact exchange comes from the electronic permittivity in r²SCAN, and wasn't made self-consistent. Fitted to the screening in the random-phase approximation on r²SCAN's bands, its inverse range is 1.45 Å⁻¹.", "The search can still miss a lower structure. In 91 settled defects of a random sample, twelve further random starting structures at each charge that they held lowered the least energy at some Fermi level by over 0.1 eV in 11, in r²SCAN's first supercell. The median of those falls was 0.4 eV (17% of the gap), and the largest 1.9 eV. Counting unstable charges too, 27 of 424 states fell by over 0.1 eV. This record's values include no such further random structures.", "At a charge of +1, the search's last stage replaced its earlier state, for a gain of under 0.5 eV. That earlier state could still be the lower in a larger supercell or a hybrid.", "To scale any error here, 0.1 eV is 3% of this crystal's gap in HSE06. The tests and other runs of ours that the methods' notes cite mostly used earlier builds of the programs."], "on r²SCAN": ["Aligned by the mean electrostatic potential, HSE06's valence-band top lies 0.73 eV below r²SCAN's, and its conduction-band bottom 0.40 eV above r²SCAN's, whose gap is 2.18 eV with the supercell's settings. Unless it is said below, a deep level stays put while those edges move, so its depth changes by that edge's shift.", "With r²SCAN, VASP also relaxed the states that are stable or nearly so in a larger supercell, of 130 atoms whose images lie 12.6 Å apart, and corrected them likewise. That changed their energies by +0.30 eV at +3, +0.16 eV at +2, +0.06 eV at +1, 0.00 eV at 0 with the hole trapped, −0.04 eV at 0 with the hole trapped in another way and −0.05 eV at −1. The results include those changes, while the structures are the first cell's. Any other charge takes the change of the nearest one that was repeated without a trapped carrier. Counting from the valence-band top, the first cell alone gave (+3/+2) at 0.55 eV; (+2/−1) at 0.84 eV. Not all of that is settled. A still larger cell might move (+3/+2) by up to as much again, either way.", "At a charge of −1, it has 3 O at 1.40 Å, where Ti had 5 O at 1.82 to 1.99 Å (of which 2 O are now 2.93 Å away), and lies 1.0 Å off the site. At a charge of +2, with one unpaired electron and 70% of the atoms' spin on two O, it has 4 O at 1.44 to 1.64 Å, where Ti had 5 O at 1.82 to 1.99 Å (of which 1 O is now 2.47 Å away), and lies 0.8 Å off the site, and one O atom has moved 1.6 Å towards the defect's site, and two O have formed a bond of 1.36 Å. At a charge of +3, it has 4 O at 1.43 to 1.73 Å, where Ti had 5 O at 1.82 to 1.99 Å (of which 2 O are now 2.54 Å away), and lies 1.0 Å off the site, and one O atom has moved 1.7 Å towards the defect's site, and two O have formed a bond of 1.46 Å.", "At a charge of +1 it or the atoms near it can rearrange, but the best such structure that was found misses being stable by 0.16 eV where it comes nearest: it has 3 O at 1.40 Å, where Ti had 5 O at 1.82 to 1.99 Å (of which 2 O are now 2.92 to 3.52 Å away), and lies 0.9 Å off the site, and one O atom has moved 1.0 Å away from the defect's site, and two O have formed a bond of 1.50 Å.", "The following capture's numbers are only for information, and aren't settled, since one of its two states is never stable. At a charge of 0 the defect can capture an electron from the conduction-band bottom, which frees 2.87 eV. The atoms then move, by 2.0 amu^½ Å in mass-weighted distance, and give 0.99 eV to phonons, so the emission peaks at 1.88 eV. That relaxation includes its change of +0.14 eV from the first supercell to the larger one in r²SCAN. Of the first supercell's 0.85 eV, 0.36 eV is the correction for the cell's size, mostly for the ions' polarisation beyond it. The motion and its forces are only those within the cell. By the forces that set off that motion, the phonons' mean energy is 75 meV, and so the Huang–Rhys factor is 13. That makes the band 0.64 eV wide at half its height in the cold, and 0.68 eV at 300 K. The two states' parabolas cross 0.89 eV up, which is the classical barrier to capture without light. Any error in HSE06's gap passes into these energies. This capture is at the level (0/−1), 0.43 eV above the valence-band top and 2.87 eV below the conduction-band bottom. That isn't among the levels above, since the state at a charge of 0 misses being stable by 0.34 eV where it comes nearest. In that state the hole traps itself. 51% of its orbital is on one O, with 33% in all on two more O nearby. The first O's bond to B, of 1.40 Å, shortens by 0.02 Å, its bond to Ti, of 2.23 Å, lengthens by 0.23 Å, and its 4 bonds to Ba, of 2.80 to 2.94 Å, lengthen by between 0.01 and 0.09 Å.", "The closed shell at a charge of +1 came out unstable beside a stable open one, from whose structure it may not have been started. So a lower form or spin of it may have been missed, and its energy and levels aren't settled.", "These numbers aren't settled, and are only for information. The charges that came out stable are +3, +2 and −1. With the Fermi level at the valence-band top, the formation energy came out at 1.83 eV at a charge of +1. Counted from the valence-band top, the runs put the level (+2/−1) at 0.78 eV.", "With the Fermi level at the valence-band top, the formation energy is 2.78 eV at a charge of 0. By these runs that charge is never stable.", "O₂ is taken as no richer than at 1000 K and 1 bar, and all else is at 0 K. With the Fermi level less than 0.09 eV below the conduction-band bottom its energy is below zero, so it would form until it had pushed the Fermi level back.", "The level (+3/+2) lies inside r²SCAN's own valence band, and would leave the gap if it moved with that edge to HSE06's. In such a compound of Ti, HSE06's gap may be too wide as well as too narrow, and the levels' depths err with it. The edges' error also passes into the formation energies of charged states, and of those with a shallow or localised carrier.", "At a charge of +3 or +2, some of the holes are in a bond between the host's own O atoms. In r²SCAN the lowest such bond that we found in the perfect crystal, calculated likewise, has its own level (+2/0) 0.19 eV above the valence-band top. The perfect crystal wasn't tried with several such bonds, which may attract each other, so a level at which a second one forms may still be the host's.", "The chemical potentials rest on energies at 0 K in r²SCAN, by our DFT code, of the elements, the host and any competing phases, each relaxed within its symmetry and searched for lower magnetic states in small cells. Those phases were picked from lists of known and predicted crystals by earlier calculations and learned potentials' estimates, so one may have been missed. Unmeasured cells that seem to be only the host with a little of the guest weren't counted.", "The formation energy depends only on the difference between the two chemical potentials, and other pairs may give the same.", "The potentials depend on a compound of which our lists have no measured structure. If it isn't really so stable, the defect would usually cost less.", "Between the charges +3 and +2 this B's Bader charge changes by only 0.01 e, so the carriers that make that difference probably lie mostly on the host's atoms.", "Between the charges +2 and −1 this B's Bader charge changes by only 0.02 e, so the carriers that make that difference probably lie mostly on the host's atoms.", "This B has no valence electron left to give once the defect's charge is −1, so at +3 the further holes are on the host's atoms."], "on HSE06": ["Our DFT code then relaxed the perfect cell and five of the defect's structures in HSE06, on the same lattice. The perfect cell's atoms moved by up to 0.03 Å, which gained 0.16 eV, and the defect's structures were given the same moves beforehand. The valence-band top and the gap of 3.35 eV are HSE06's by our DFT code for the crystal's own cell, whose atoms were relaxed likewise, but on a k-mesh and with its symmetry kept. That widened the gap by 0.04 eV.", "The study in r²SCAN has these doubts. The closed shell at a charge of +1 came out unstable beside a stable open one, from whose structure it may not have been started. So a lower form or spin of it may have been missed, and its energy and levels aren't settled. The hybrid started only from its structures, so a level beside a charge of +1 isn't settled here either.", "At a charge of +3, some of the holes are in a bond between the host's own O atoms. In HSE06 the lowest such bond that we found in the perfect crystal, calculated likewise, has its own level (+2/0) 0.46 eV above the valence-band top. The defect's state in HSE06 lies only 0.10 eV lower than it would with such holes in such bonds far away, so they are taken as the host's, and that method counts no charge from +3 up. Whether a charge more positive than +2 is stable isn't known.", "At each structure's end our DFT code searched for a lower electronic state, with the net spin free. The atoms were held in that search, so it can miss a state that is lower only once they have moved. For the states that count it found none more than 0.03 eV lower.", "With r²SCAN, VASP also relaxed the states that are stable or nearly so in a larger supercell, of 130 atoms whose images lie 12.6 Å apart, and corrected them likewise. That changed their energies by +0.30 eV at +3, +0.16 eV at +2, +0.06 eV at +1, −0.04 eV at 0 and −0.05 eV at −1. HSE06 wasn't run in that cell, and its energies at those charges are given the same changes. A still larger cell might move a level by up to as much again, either way. Any other charge takes the change of the nearest one that was repeated without a trapped carrier. Where its own hole is spread and not trapped, that state takes the change of the one without it.", "As the Fermi level rises through the gap, the defect's charge seems to go from +3 to +2, then +1, then −1. (+3/+2) isn't settled, and came out 0.40 eV above the valence-band top and 2.95 eV below the conduction-band bottom. (+2/+1) isn't settled, and came out 0.63 eV above the valence-band top and 2.72 eV below the conduction-band bottom. (+1/−1) isn't settled, and came out 0.88 eV above the valence-band top and 2.47 eV below the conduction-band bottom. It takes more than one electron at once (negative U), and there the charge 0 lies 0.84 eV higher.", "Counting from the valence-band top, the study from r²SCAN's energies, in HSE06's gap of 3.31 eV on r²SCAN's structure, has (+3/+2) at 0.41 eV; (+2/−1) at 0.77 eV. Not all of that study's levels are settled.", "At a charge of −1, it has 3 O at 1.37 to 1.41 Å, where Ti had 5 O at 1.77 to 2.00 Å (of which 2 O are now 2.99 Å away), and lies 1.0 Å off the site. At a charge of +1, it has 3 O at 1.38 to 1.41 Å, where Ti had 5 O at 1.77 to 2.00 Å (of which 2 O are now 3.00 to 3.56 Å away), and lies 1.0 Å off the site, and one O atom has moved 1.0 Å away from the defect's site, and two O have formed a bond of 1.46 Å. At a charge of +2, with one unpaired electron and 85% of the atoms' spin on two O, it has 4 O at 1.43 to 1.69 Å, where Ti had 5 O at 1.77 to 2.00 Å (of which 1 O is now 2.47 Å away), and lies 0.9 Å off the site, and one O atom has moved 1.6 Å towards the defect's site, and two O have formed a bond of 1.30 Å. At a charge of +3, it has 4 O at 1.42 to 1.72 Å, where Ti had 5 O at 1.77 to 2.00 Å (of which 2 O are now 2.53 Å away), and lies 1.1 Å off the site, and one O atom has moved 1.7 Å towards the defect's site, and two O have formed a bond of 1.42 Å.", "The defect's own relaxation in HSE06 gained 0.14 eV at +3, 0.16 eV at +2, 0.11 eV at +1, 0.06 eV at 0 and 0.07 eV at −1.", "In such a compound of Ti, HSE06's gap may be too wide as well as too narrow, and the levels' depths err with it.", "The search can miss holes that are trapped on separate anions, and the hybrid was given a further start for them only where its notes say so, on one choice of atoms. So a state with several holes may lie lower than any here, by some tenths of an eV or more, which would move or add levels on the valence band's side.", "This B has no valence electron left to give once the defect's charge is −1, so at +1 and +3 the further holes are on the host's atoms."], "on DD-RSH-CAM": ["Our DFT code then relaxed the perfect cell and five of the defect's structures in DD-RSH-CAM, on the same lattice. The perfect cell's atoms moved by up to 0.04 Å, which gained 0.24 eV, and the defect's structures were given the same moves beforehand. The valence-band top and the gap of 4.31 eV are DD-RSH-CAM's by our DFT code for the crystal's own cell, whose atoms were relaxed likewise, but on a k-mesh and with its symmetry kept. That widened the gap by 0.05 eV. DD-RSH-CAM's share of exact exchange falls from 100% at short range to 18% at long range, which is the inverse of the crystal's electronic permittivity, and is half way between at 0.3 Å. Where a band edge is made of d levels whose shell isn't full, DD-RSH-CAM's gap can be far too wide: by 1 to 3 eV in the monoxides from MnO to NiO (Liu et al., 2020, J. Phys.: Condens. Matter 32, 015502). In our tests it is 0.7 eV too wide in TiO₂, whose shell is empty, and in LiCoO₂, whose cobalt has no moment, it is 6.5 eV where HSE06 gives 4.2.", "The study in r²SCAN has these doubts. The closed shell at a charge of +1 came out unstable beside a stable open one, from whose structure it may not have been started. So a lower form or spin of it may have been missed, and its energy and levels aren't settled. The hybrid started only from its structures, so a level beside a charge of +1 isn't settled here either.", "At a charge of +3, some of the holes are in a bond between the host's own O atoms. In DD-RSH-CAM the lowest such bond that we found in the perfect crystal, calculated likewise, has its own level (+2/0) 1.06 eV above the valence-band top. The defect's state in DD-RSH-CAM lies 0.25 eV higher than it would with such holes in such bonds far away, so they are taken as the host's, and that method counts no charge from +3 up. Whether a charge more positive than +2 is stable isn't known.", "At each structure's end our DFT code searched for a lower electronic state, with the net spin free. The atoms were held in that search, so it can miss a state that is lower only once they have moved. For the states that count it found none more than 0.03 eV lower.", "With r²SCAN, VASP also relaxed the states that are stable or nearly so in a larger supercell, of 130 atoms whose images lie 12.6 Å apart, and corrected them likewise. That changed their energies by +0.30 eV at +3, +0.16 eV at +2, +0.06 eV at +1, −0.04 eV at 0 and −0.05 eV at −1. DD-RSH-CAM wasn't run in that cell, and its energies at those charges are given the same changes. A still larger cell might move a level by up to as much again, either way. Any other charge takes the change of the nearest one that was repeated without a trapped carrier. Where its own hole is spread and not trapped, that state takes the change of the one without it.", "As the Fermi level rises through the gap, the defect's charge seems to go from +3 to +2, then +1, then −1. (+3/+2) isn't settled, and came out 0.78 eV above the valence-band top and 3.53 eV below the conduction-band bottom. (+2/+1) isn't settled, and came out 1.07 eV above the valence-band top and 3.24 eV below the conduction-band bottom. (+1/−1) isn't settled, and came out 1.49 eV above the valence-band top and 2.82 eV below the conduction-band bottom. It takes more than one electron at once (negative U), and there the charge 0 lies 0.81 eV higher.", "Counting from the valence-band top, the study from r²SCAN's energies, in HSE06's gap of 3.3 eV, has (+3/+2) at 0.41 eV; (+2/−1) at 0.77 eV. That puts (+3/+2) 2.90 eV and (+2/−1) 2.53 eV below HSE06's conduction-band bottom. Not all of that study's levels are settled.", "At a charge of −1, it has 3 O at 1.37 to 1.40 Å, where Ti had 5 O at 1.76 to 2.01 Å (of which 2 O are now 3.05 Å away), and lies 1.0 Å off the site. At a charge of +1, it has 3 O at 1.37 to 1.40 Å, where Ti had 5 O at 1.76 to 2.01 Å (of which 2 O are now 3.05 to 3.57 Å away), and lies 1.0 Å off the site, and one O atom has moved 1.0 Å away from the defect's site, and two O have formed a bond of 1.45 Å. At a charge of +2, with one unpaired electron and 90% of the atoms' spin on two O, it has 4 O at 1.42 to 1.71 Å, where Ti had 5 O at 1.76 to 2.01 Å (of which 1 O is now 2.48 Å away), and lies 0.9 Å off the site, and one O atom has moved 1.6 Å towards the defect's site, and two O have formed a bond of 1.28 Å. At a charge of +3, it has 4 O at 1.41 to 1.70 Å, where Ti had 5 O at 1.76 to 2.01 Å (of which 2 O are now 2.52 Å away), and lies 1.1 Å off the site, and one O atom has moved 1.7 Å towards the defect's site, and two O have formed a bond of 1.41 Å.", "The defect's own relaxation in DD-RSH-CAM gained 0.24 eV at +3, 0.29 eV at +2, 0.24 eV at +1, 0.19 eV at 0 and 0.14 eV at −1.", "The search can miss holes that are trapped on separate anions, and the hybrid was given a further start for them only where its notes say so, on one choice of atoms. So a state with several holes may lie lower than any here, by some tenths of an eV or more, which would move or add levels on the valence band's side.", "This B has no valence electron left to give once the defect's charge is −1, so at +1 and +3 the further holes are on the host's atoms."]}, "run_times": ["HSE06 single point, with a search for lower states, in our DFT code (60 atoms): 375 s on 8 vCPUs (Intel Xeon).", "HSE06 relaxation, with a search for lower states, in our DFT code, 6 runs (60 atoms): 280 to 770 s each on 8 vCPUs (AMD EPYC, Intel Xeon).", "HSE06 band edges of the host in our DFT code (5 atoms): 8 s on 16 vCPUs (AMD EPYC).", "HSE06 relaxation of the host's own cell in our DFT code (5 atoms): 14 s on 8 vCPUs (AMD EPYC).", "HSE06 band edges of the host in our DFT code (5 atoms): 40 s on 8 vCPUs (Intel Xeon).", "DD-RSH-CAM single point, with a search for lower states, in our DFT code (60 atoms): 703 s on 8 vCPUs (Intel Xeon).", "DD-RSH-CAM relaxation, with a search for lower states, in our DFT code, 6 runs (60 atoms): 461 to 2,926 s each on 8 vCPUs (AMD EPYC, Intel Xeon).", "DD-RSH-CAM band edges of the host in our DFT code (5 atoms): 9 s on 16 vCPUs (AMD EPYC).", "DD-RSH-CAM relaxation of the host's own cell in our DFT code (5 atoms): 21 s on 8 vCPUs (AMD EPYC).", "DD-RSH-CAM band edges of the host in our DFT code (5 atoms): 21 s on 8 vCPUs (AMD EPYC).", "HSE06 single point of a reference in our DFT code, 2 runs (2 to 12 atoms): 20 to 37 s each on 8 vCPUs (AMD EPYC).", "r²SCAN single point, with a search for lower states, in our DFT code, 4 runs (60 atoms): 34 to 69 s each on 8 vCPUs (AMD EPYC, Intel Xeon).", "r²SCAN single point of a reference in our DFT code, 2 runs (2 to 12 atoms): 4 to 6 s each on 8 vCPUs (AMD EPYC)."]}